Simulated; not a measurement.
{"property": "XPS core-level shifts at a defect", "host": "α-Al₂O₃", "formula": "Al2O3", "space_group": "R-3c", "defect": "C on a site of O", "symbol": "C_O(-2)", "charge": -2, "series": ["Core-level shifts of C in α-Al₂O₃", "Core-level shifts of the host's atoms around a guest on a site of O in α-Al₂O₃"], "method": "Every value is calculated by DFT, and not measured, in the plane-wave PAW program VASP 6.6.1. The cell has 190 sites, on a lattice from r²SCAN in our DFT code, with one mean-value k-point, a cutoff of 410 eV and the PAW files Al_GW, C and O. The start is the lowest state of this charge in an earlier search of many sites, shapes and spins, in r²SCAN and HSE06. Its relaxation is in the meta-GGA r²SCAN, as a closed shell. That state's bonds, charges and core levels are used to choose at most three atoms, within 5.5 Å of the defect. On that structure, r²SCAN, the screened hybrid HSE06 and the GGA PBEsol give each one's binding energy as the difference of two total energies (ΔSCF), without and with a whole core hole. Its electron leaves the cell, the valence electrons relax, and the atoms and the other core electrons are held. The hole has no spin, and there is no spin–orbit coupling. Such an energy holds a constant of the PAW file, so only its shift is given, from a reference in the same supercell. Our own code aligns each cell with the perfect one by its far atoms' core levels, and takes out the potential of a charged defect's images, as Kumagai and Oba's point charges (Phys. Rev. B 89, 195205) in the crystal's calculated static permittivity. Bader charges are from critic2, with the smooth valence density summed in the whole density's basins, so they can differ from all-electron ones. The warm-ups start from neutral atoms' density, which in a charged cell draws a harmless warning from VASP's mixer (BRMIX).", "definitions": "A positive shift is to a higher binding energy. It's that between two peaks of one sample, with one Fermi level, in the limit of few defects. A defect that moves the Fermi level also moves all the peaks together, which isn't counted. A charged defect's own potential is counted, with no screening by free carriers or by a nearby defect of the other sign. The initial-state part is from the Kohn–Sham core level in the ground state, and the screening part is the rest, which is negative where the electrons screen the hole better than at the reference. The final state is the one that an SCF with a closed shell reached, and there are no satellites, widths or intensities. Few atoms lie beside a dilute defect, so a shift doesn't show that its peak could be seen. A small v is a vacancy.", "lab_check": "This method missed its lab check, whose mark was a mean miss of 25%. On 36 shifts of a host's atom with one or two known bonds changed, r²SCAN's mean miss was 0.63 eV, or 56% of the measured shifts' mean size (59% in HSE06 and 52% in PBEsol). Of the 34 that were measured at 0.3 eV or more, it gave 33 the right sign and 1 almost no shift, but it gave the smaller shift of Si–H in silicon the wrong sign. All are lines of O, C, Si, Ge or As, so no metal's line was checked, and none was measured at a lone defect in a bulk crystal. They are of the same bond at a surface, at an interface or in a film, where its strain, screening and charge differ. Our shift was too large in 13 of the 14 where our defect was charged (mostly O–H), and too small in 15 of the 22 where it was neutral. On 6 shifts between two forms of a guest, mostly in heavily doped or implanted samples, r²SCAN's mean miss was 2.55 eV (89%), with every sign right. Most of that miss is from two shifts in SiO₂ between forms of opposite charge, which it made about 2.5 times too large.", "known_error": "In our tests in r²SCAN, a cell about twice as large moved 35 shifts at 16 charged defects by a mean 0.02 eV (1.5% of their mean size) and at most 0.08, and 12 shifts at 6 neutral ones by a mean 0.04 eV (6%) and at most 0.15, at a deep defect in silicon. A cutoff of 600 eV with harder PAW files for the light elements moved 20 shifts by a mean 0.01 eV (0.7%). Like atoms' core levels in the perfect cells differ by up to 0.04 eV, and mostly by under 0.01, so a shift of under 0.1 eV means little. Searching 61 defects again, with three times the random moves, found a lower state at 7 of their 183 stable charges (4%).", "notes": ["In our tests on a few gas molecules, the frozen core of this PAW file for Al put two Al 2p shifts a mean 0.15 eV (12%) off all-electron ΔSCF's in PySCF."], "lines": [{"line": "C 1s", "atom": "C2", "which": "the defect's own C", "neighbours_in_r²SCAN": "5 Al at 1.88 to 2.00 Å", "Bader_charge_in_r²SCAN_e": -2.93, "against": "the line of C_Al(+1) in the same crystal", "note": "With the hole in the reference the lowest empty level lies only 0.16 eV in r²SCAN and 0.14 eV in PBEsol above the highest filled one, at this k-point. So some charge may have fallen towards that hole, or another final state may lie close by, and this shift is less sure.", "shift_eV": {"r²SCAN": -12.89, "HSE06": -13.14, "PBEsol": -11.97}, "agreement_between_methods": "The three methods agree on the sign. They span 1.17 eV, or 9% of their mean size.", "parts_in_r²SCAN_eV": {"initial_state": -12.3, "screening": -0.59}, "alignment_and_images_included_in_r²SCAN_eV": -0.95, "reference_sites_in_r²SCAN": [{"neighbours": "3 O at 1.30 Å", "Bader_charge_e": 2.31}]}, {"line": "Al 2p", "atom": "Al1", "which": "part of the defect itself, on no site of Al's own or sharing one", "neighbours_in_r²SCAN": "3 O at 1.79 to 1.85 Å and 1 C at 1.98 Å", "Bader_charge_in_r²SCAN_e": 2.44, "against": "the line of Al in the perfect crystal", "shift_eV": {"r²SCAN": -1.54, "HSE06": -1.49, "PBEsol": -1.43}, "agreement_between_methods": "The three methods agree on the sign. They span 0.11 eV, or 7% of their mean size.", "parts_in_r²SCAN_eV": {"initial_state": -1.29, "screening": -0.25}, "alignment_and_images_included_in_r²SCAN_eV": -0.67, "reference_sites_in_r²SCAN": [{"neighbours": "6 O at 1.86 to 1.97 Å", "Bader_charge_e": 2.51}]}, {"line": "O 1s", "atom": "O10", "which": "the O whose bonds the defect changes most, or one of several such, which is on or near a site of its own, 2.1 Å from the nearest part of the defect", "neighbours_in_r²SCAN": "3 Al at 1.77 to 1.85 Å", "Bader_charge_in_r²SCAN_e": -1.65, "against": "the line of O in the perfect crystal", "shift_eV": {"r²SCAN": -1.74, "HSE06": -1.75, "PBEsol": -1.7}, "agreement_between_methods": "The three methods agree on the sign. They span 0.05 eV, or 3% of their mean size.", "parts_in_r²SCAN_eV": {"initial_state": -1.88, "screening": 0.14}, "alignment_and_images_included_in_r²SCAN_eV": -0.63, "reference_sites_in_r²SCAN": [{"neighbours": "4 Al at 1.86 to 1.97 Å", "Bader_charge_e": -1.67}]}], "structure_in_r²SCAN": {"shape": "One Al lies between the sites, with 3 O at 1.79 to 1.85 Å and 1 C at 1.98 Å. One C lies on a 4-fold site of O, with 5 Al at 1.88 to 2.00 Å. A 6-fold site of Al is empty, 1.43 Å from the Al and 3.26 Å from the C. Those two atoms are 1.98 Å apart.", "largest_force_eV_per_Å": 0.02, "triplet_above_the_closed_shell_at_this_structure_and_k_point_eV": 5.41, "nearest_and_most_shifted_atoms": {"columns": "atom, x, y and z (Å from the defect's middle), Bader charge (e), and initial-state shift (eV; Al 2p, C 1s and O 1s) from its own site in the perfect crystal, or for one of the defect's own atoms from its reference", "rows": ["Al1 -0.164 0.347 -0.014 +2.44 -1.29", "C2 0.415 -0.860 1.447 -2.93 -12.30", "O3 1.506 0.484 -0.633 -1.69 -0.90", "O4 -1.274 -0.923 -0.615 -1.69 -0.84", "O5 -0.959 1.952 -0.474 -1.68 -0.44", "Al6 -0.244 0.505 2.553 +2.46 -1.50", "Al7 2.185 -0.852 0.778 +2.45 -1.68", "Al8 -0.192 -2.274 0.250 +2.48 -1.49", "Al9 -0.271 -2.144 2.816 +2.48 -1.22", "O10 0.526 -0.825 -2.866 -1.65 -1.88", "O11 0.521 1.849 -2.871 -1.64 -1.86", "O12 -1.801 0.515 -2.871 -1.65 -1.88", "O13 0.673 1.938 1.575 -1.70 -0.49", "O14 -1.951 0.636 1.565 -1.70 -0.52", "Al15 -0.252 0.510 -3.880 +2.51 -1.38", "O16 -1.810 -2.294 1.587 -1.68 -1.15"]}, "references": {"C_Al(+1)": "One C lies 0.86 Å from a 6-fold site of Al, with 3 O at 1.30 Å."}, "primitive_cell_Å": ["-4.7596 0.0000 0.0000", "2.3798 -4.1219 0.0000", "-2.3798 1.3740 4.3321"], "supercell_matrix": [[-2, -3, -1], [0, 2, -1], [3, 0, -1]], "nearest_image_Å": 12.7}, "run_times": ["r²SCAN relaxation in VASP, with core levels and a triplet's single point, 2 runs (190 atoms): 392 to 694 s each on 16 vCPUs (AMD EPYC).", "r²SCAN relaxation of the perfect cell in VASP, with core levels and Bader charges (190 atoms): 284 s on 16 vCPUs (AMD EPYC).", "r²SCAN single point in VASP, and its Bader charges in critic2, 3 runs (190 atoms): 224 to 311 s each on 16 vCPUs (AMD EPYC).", "r²SCAN single points without a core hole and with each, in VASP, from a semilocal warm-up, 4 runs (190 atoms): 305 to 803 s each on 16 vCPUs (AMD EPYC).", "HSE06 single point without a core hole, in VASP, from a semilocal warm-up, 3 runs (190 atoms): 979 to 1,161 s each on 16 vCPUs (AMD EPYC, Intel Xeon).", "HSE06 single point with a core hole, in VASP, from a semilocal warm-up, 6 runs (190 atoms): 1,080 to 1,720 s each on 16 vCPUs (AMD EPYC, Intel Xeon).", "PBEsol single points without a core hole and with each, in VASP, from a semilocal warm-up, 4 runs (190 atoms): 150 to 401 s each on 16 vCPUs (AMD EPYC).", "PBEsol single point without a core hole, in VASP, from a semilocal warm-up (190 atoms): 63 s on 16 vCPUs (Intel Xeon)."]}